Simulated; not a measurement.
{"formula": "Y4MgAgZn2", "space_group": "R-3m", "property": "electric field gradients and quadrupole couplings", "method": {"name": "r²SCAN", "program": "dft", "known_error": "In our tests on 74 crystals, 83 quadrupole couplings of various elements lay typically 10% from the measured ones, and within 25% four times in five, though small ones can be far off."}, "notes": ["The gradients are for atoms at rest. Vzz is the tensor's principal value of largest size. A coupling is the size of eQVzz/h, for the isotope's tabulated quadrupole moment Q (Stone, IAEA, INDC(NDS)-0833, 2021). A site's number counts its element's sites in the structure's order."], "caution": "Some of these results are doubtful; see the notes after them.", "structure": {"cell": {"a": 5.142, "c": 25.185}, "sites": [["Y", "6c", 0, 0, 0.1283], ["Y", "6c", 0, 0, 0.3795], ["Mg", "3a", 0, 0, 0], ["Ag", "3b", 0, 0, 0.5], ["Zn", "6c", 0, 0, 0.2574]], "relaxed_in": "r²SCAN", "starting_structure": "a calculated one from the Alexandria database"}, "values": {"sites": {"Y1": {"Vzz_1e21_V_per_m2": 0.33, "asymmetry": 0.0}, "Y2": {"Vzz_1e21_V_per_m2": -0.42, "asymmetry": 0.0}, "Mg": {"Vzz_1e21_V_per_m2": -0.37, "asymmetry": 0.0, "isotope": "25Mg", "quadrupole_coupling_size_MHz": 1.77, "highest_NQR_line_MHz": 0.53}, "Ag": {"Vzz_1e21_V_per_m2": 3.28, "asymmetry": 0.0}, "Zn": {"Vzz_1e21_V_per_m2": 0.44, "asymmetry": 0.0, "Vzz_axis": "along c (towards a neighbouring Y)", "isotope": "67Zn", "quadrupole_coupling_size_MHz": 1.31, "highest_NQR_line_MHz": 0.394}}}, "ground_state": {"method": "r²SCAN", "program": "dft", "energy_above_hull_meV_per_atom": 16, "magnetic_order": "none"}, "notes_on_the_results": {"notes": ["At Y1, Y2, Mg and Ag, a coarser mesh of k-points may change the gradient by up to a quarter, or by 0.04 × 10²¹ V/m² where it is small."]}, "run_times": {"this_property": ["r²SCAN single point with electric field gradients, 2 runs (8 atoms): 14 s (2,048 k-points) and 15 s (1,323 k-points) on 16 vCPUs (Intel Xeon)."]}}